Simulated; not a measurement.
{"reaction": "Zr(MeCp)2Me(OMe) + HF → Zr(MeCp)MeF(OMe) + MeCpH", "what": "Exchange of MeCp in methoxo(methyl)bis(methylcyclopentadienyl)zirconium with HF, in the gas", "ligands": {"MeCp": "methylcyclopentadienyl", "Me": "methyl", "OMe": "methoxo"}, "about": "Each species is calculated as one uncharged molecule in vacuum, in its lowest form found, whatever its form in a real solid, liquid or vapour. Molecules are chosen to fill series, and some have never been made.", "series": ["Exchange of MeCp in Zr(MeCp)2Me(OMe) with a co-reactant, in the gas"], "method": {"program": "The DFT code, in Gaussian basis sets, with all electrons and scalar relativity (X2C).", "structures": "Shapes, conformers and spins were searched with the learned potential OrbMol-v2. The lowest few of each spin were then relaxed in PBE0-D3(BJ), which also gave the harmonic vibrations. That used x2c-TZVPPall on C and H, and the energies' basis on other atoms.", "energies": "Single points on those structures, each with a search for lower electronic states, in x2c-TZVPPall (quadruple zeta from K on) with added diffuse functions, and with no counterpoise correction. Open shells are unrestricted, and so is a singlet where that lowers it. Each species has the spin that is lowest in ωB97M-V, which is the main method. ωB97M(2) is a double hybrid.", "CCSD(T)": "On restricted Hartree–Fock orbitals, in x2c-TZVPPall, plus MP2's change on going to x2c-QZVPPall with added diffuse functions. Hf to Hg instead have cc-pwCVTZ-PP and cc-pwCVQZ-PP, with core potentials. The valence is correlated, with any shells just under it, and the rest is frozen. It isn't extrapolated to a complete basis.", "thermal_terms": "An ideal gas at 1 bar, of rigid rotors with PBE0-D3(BJ)'s unscaled harmonic vibrations. The entropy of modes under about 100 cm⁻¹ is damped by Grimme's formula. Only one conformer counts, so entropies and free energies of floppy molecules are rough. All the methods share these terms, and the spin–orbit shift.", "charges_and_bond_orders": "Intrinsic charges and spin populations come from the DFT code's own form of intrinsic atomic orbitals, and bond orders are Wiberg–Mayer indices in similar orbitals.", "spin_orbit_coupling": "Its shift is that of self-consistent two-component PBE0, in a triple-zeta basis with spin–orbit core potentials on heavy atoms. A light degenerate radical has its first-order lowering instead, and a free F, Cl or Br atom has its hydride's shift plus that lowering (an atom's from the DFT code's built-in PBE atom)."}, "check_against_measurements": "This reaction counts as unchecked, as the check had too few cases like it. On 30 measured exchange enthalpies (nearly all the mean, per ligand, of replacing all of a centre's halides, methyls or hydrides with HF or water), ωB97M-V is off by a mean of 5 kJ/mol (11%), and passes the marks that were set beforehand.", "check_of_the_search": "Of 139 random reactions that were searched again, with 2.5 times the effort and other random starts, 0 of 263 species and 2 of 32 saddles came out over 4 kJ/mol lower. The largest fall in a barrier was 41 kJ/mol (13%). The reaction enthalpies moved by a mean of 0.1 kJ/mol (0.04%). That leaves out 1 whose repeat hadn't ended.", "products_less_reactants": {"enthalpy_at_298_K_kJ_per_mol": {"ωB97M-V": -29.2, "PBE0-D3(BJ)": -28.9, "r²SCAN-D4": -41.5, "ωB97M(2)": -20.7, "CCSD(T)": -18.8}, "agreement": "The 5 values agree on its sign. They span 23 kJ/mol, or 78% of ωB97M-V's.", "its_parts_kJ_per_mol": {"ωB97M-V electronic energy": -27.3, "spin–orbit shift": 0.0, "PBE0-D3(BJ) zero-point energy": 0.3, "heating to 298 K": -2.2}, "PBE0-D3(BJ)_entropy_at_298_K_J_per_mol_K": 69, "ωB97M-V_Gibbs_energy_at_1_bar_kJ_per_mol": {"298 K": -50, "500 K": -63, "700 K": -76}, "D3(BJ)_dispersion's_part_of_PBE0's_value_kJ_per_mol": 27.5}, "barrier": {"path": "One step, in the reactant's spin, in which one molecule of the co-reactant binds to the centre, and passes a hydrogen to the leaving ligand's donor atom. No other mechanism was searched, and one may be faster. Any complex of the two reactants isn't calculated here. Where a Lewis acid meets a base such as NH3 or H2O, the barrier from their complex can be higher by 100 kJ/mol or more.", "search": "It's the lowest found in 32 tries with the learned potential OrbMol-v2, refined in PBE0-D3(BJ). Only the potential's own saddle, which lies close by, was followed downhill to both sides.", "check_against_measurements": "This kind of step is unchecked, as the check had no such case. A check on 9 measured activation energies (of β-hydride elimination from alkyls of B, Al and Ga, and of the decay of SiH4, Si2H6 and GeH4) missed its marks, as only 5 gave a saddle in PBE0. With ωB97M-V added for such saddles, 9 of the same cases give one, and ωB97M-V is off by a mean of 10 kJ/mol (6.3%), and most on Si2H6, whose saddle lies under its products. Its changes between like molecules are 83% off, and too few are clear for a verdict.", "from_the_separate_reactants_to_the_saddle_without_tunnelling": {"enthalpy_at_298_K_kJ_per_mol": {"ωB97M-V": 51.4, "PBE0-D3(BJ)": 44.4, "r²SCAN-D4": 27.9, "ωB97M(2)": 59.6, "CCSD(T)": 63.0}, "agreement": "The 5 values agree on its sign. They span 35 kJ/mol, or 68% of ωB97M-V's.", "its_parts_kJ_per_mol": {"ωB97M-V electronic energy": 62.1, "spin–orbit shift": 0.0, "PBE0-D3(BJ) zero-point energy": -6.9, "heating to 298 K": -3.8}, "PBE0-D3(BJ)_entropy_at_298_K_J_per_mol_K": -139, "ωB97M-V_Gibbs_energy_at_1_bar_kJ_per_mol": {"298 K": 93, "500 K": 123, "700 K": 154}, "D3(BJ)_dispersion's_part_of_PBE0's_value_kJ_per_mol": -2.9}, "saddle_in_PBE0-D3(BJ)": {"imaginary_wavenumber_cm⁻¹": 546, "breaking": [{"bond": "F–H", "length_Å": 1.125, "order": 0.41}, {"bond": "Zr–C", "length_Å": 3.707, "order": 0.04}], "forming": [{"bond": "C–H", "length_Å": 1.434, "order": 0.31}, {"bond": "Zr–F", "length_Å": 2.196, "order": 0.32}], "moving_hydrogen's_intrinsic_charge_e": 0.39, "centre's_intrinsic_charge_e": 1.49, "atoms_Å": "Zr 0.000 0.000 0.000; C -1.929 -2.115 -2.356; C -2.285 -2.435 -1.005; C -3.671 -2.529 -0.473; C -1.109 -2.551 -0.279; C 0.002 -2.372 -1.174; C -0.507 -2.148 -2.447; H -2.610 -2.118 -3.197; H -3.666 -2.738 0.597; H -4.234 -3.324 -0.970; H -4.224 -1.599 -0.630; H -1.045 -2.823 0.763; H 1.043 -2.527 -0.926; H 0.070 -1.970 -3.343; C 0.896 2.219 -0.703; C 1.755 1.775 0.328; C 1.941 2.410 1.663; C 2.432 0.634 -0.160; C 2.008 0.391 -1.485; C 1.054 1.370 -1.818; H 0.217 3.057 -0.636; H 2.815 3.067 1.655; H 2.098 1.665 2.444; H 1.077 3.013 1.940; H 3.154 0.052 0.391; H 2.337 -0.417 -2.119; H 0.502 1.434 -2.743; C 1.030 -1.274 1.589; H 1.553 -0.614 2.291; H 0.269 -1.804 2.171; H 1.758 -2.014 1.244; C -1.686 1.792 2.134; O -1.104 0.859 1.294; H -1.310 1.677 3.156; H -2.773 1.665 2.151; H -1.470 2.814 1.800; F -1.619 0.246 -1.462; H -1.852 -0.744 -1.945"}}, "rates": {"method": "Transition-state theory for this one path, with no tunnelling or recrossing, for a free precursor molecule in 100 Pa of the co-reactant. It's capped where the step or its reverse would outrun the collisions of hard spheres 5 Å across. Where the two bind by over about 90 kJ/mol, most of the precursor can be held as their complex, and reacts more slowly than this. It's the forward rate alone, in the high-pressure limit, so a small molecule at a reactor's pressure can be far slower, and a surface far faster. The rates aren't checked against measurements, and an error of 10 kJ/mol changes one 8-fold at 300 °C. The methods share their entropies, whose error can be tenfold too, and isn't in the spread.", "200 °C": {"log10_of_the_rate_per_s": {"ωB97M-V": -3.1, "PBE0-D3(BJ)": -2.4, "r²SCAN-D4": -0.6, "ωB97M(2)": -4.1, "CCSD(T)": -4.4}, "spread_across_methods_in_powers_of_ten": 3.9, "in_ωB97M-V": {"set_by": "the saddle", "ΔH_kJ_per_mol": 51, "log10_of_the_prefactor_of_exp(−ΔH/RT)_per_s": 2.5}}, "300 °C": {"log10_of_the_rate_per_s": {"ωB97M-V": -2.2, "PBE0-D3(BJ)": -1.5, "r²SCAN-D4": 0.0, "ωB97M(2)": -2.9, "CCSD(T)": -3.2}, "spread_across_methods_in_powers_of_ten": 3.2, "in_ωB97M-V": {"set_by": "the saddle", "ΔH_kJ_per_mol": 51, "log10_of_the_prefactor_of_exp(−ΔH/RT)_per_s": 2.5}}, "400 °C": {"log10_of_the_rate_per_s": {"ωB97M-V": -1.5, "PBE0-D3(BJ)": -0.9, "r²SCAN-D4": 0.3, "ωB97M(2)": -2.1, "CCSD(T)": -2.4}, "spread_across_methods_in_powers_of_ten": 2.7, "in_ωB97M-V": {"set_by": "the saddle", "ΔH_kJ_per_mol": 52, "log10_of_the_prefactor_of_exp(−ΔH/RT)_per_s": 2.5}}}, "species": [{"species": "Zr(MeCp)2Me(OMe)", "name": "methoxo(methyl)bis(methylcyclopentadienyl)zirconium", "formula": "C14H20OZr", "spin": "singlet", "starts_relaxed": {"by the learned potential": 32, "by DFT, until clearly higher": 2}, "in_PBE0-D3(BJ)": {"bonds_to_the_centre": [{"ligand": "MeCp", "count": 1, "binds": "by 5 of its 5 possible donor atoms", "distances_Å": {"Zr–C": [2.515, 2.541, 2.551, 2.553, 2.57]}, "sum_of_those_bonds'_orders": 1.12, "ligand's_intrinsic_charge_e": -0.31}, {"ligand": "MeCp", "count": 1, "binds": "by 5 of its 5 possible donor atoms", "distances_Å": {"Zr–C": [2.51, 2.522, 2.533, 2.543, 2.562]}, "sum_of_those_bonds'_orders": 1.15, "ligand's_intrinsic_charge_e": -0.29}, {"ligand": "Me", "count": 1, "distances_Å": {"Zr–C": 2.281}, "bond_order": 0.82, "relaxed_force_constant_N_per_m": 157, "ligand's_intrinsic_charge_e": -0.38}, {"ligand": "OMe", "count": 1, "distances_Å": {"Zr–O": 1.939}, "bond_order": 0.98, "relaxed_force_constant_N_per_m": 307, "ligand's_intrinsic_charge_e": -0.36}], "angles_degrees": {"C–Zr–MeCp": [103], "C–Zr–O": [98], "MeCp–Zr–MeCp": [130], "MeCp–Zr–O": [108, 109]}, "centre's_charge_e": {"intrinsic": 1.34, "Bader": 2.21}, "dipole_moment_D": 1.72, "highest_filled_level_eV": -6.19, "orbital_gap_eV": 5.75, "zero_point_energy_kJ_per_mol": 790.4, "entropy_at_298_K_J_per_mol_K": 577, "strongest_harmonic_infrared_bands_[cm⁻¹,km/mol]": [[807, 157], [821, 82], [1215, 386], [2982, 122], [3051, 101]], "atoms_Å": "Zr 0.000 0.000 0.000; C -1.431 -0.996 -1.813; C -2.045 -1.429 -0.616; C -3.398 -1.047 -0.125; C -1.136 -2.287 0.027; C 0.014 -2.426 -0.788; C -0.175 -1.641 -1.933; H -1.876 -0.330 -2.538; H -3.427 -1.022 0.964; H -4.147 -1.767 -0.466; H -3.692 -0.063 -0.493; H -1.287 -2.750 0.991; H 0.884 -3.021 -0.556; H 0.518 -1.530 -2.752; C 0.318 2.400 -0.744; C 1.297 2.195 0.251; C 1.376 2.875 1.575; C 2.206 1.238 -0.252; C 1.796 0.862 -1.546; C 0.619 1.578 -1.851; H -0.534 3.058 -0.658; H 2.086 3.707 1.542; H 1.710 2.190 2.356; H 0.408 3.277 1.873; H 3.069 0.859 0.273; H 2.295 0.152 -2.186; H 0.056 1.518 -2.769; C 1.390 -0.980 1.521; H 1.765 -0.230 2.225; H 0.830 -1.722 2.096; H 2.258 -1.485 1.087; C -2.056 1.685 1.907; O -1.277 0.758 1.247; H -1.771 1.747 2.964; H -3.118 1.415 1.863; H -1.949 2.688 1.473"}}, {"species": "HF", "name": "hydrogen fluoride", "formula": "HF", "smiles": "F", "spin": "singlet"}, {"species": "Zr(MeCp)MeF(OMe)", "name": "fluoro(methoxo)(methyl)(methylcyclopentadienyl)zirconium", "formula": "C8H13FOZr", "spin": "singlet", "starts_relaxed": {"by the learned potential": 32, "by DFT, until clearly higher": 4}, "in_PBE0-D3(BJ)": {"bonds_to_the_centre": [{"ligand": "MeCp", "count": 1, "binds": "by 5 of its 5 possible donor atoms", "distances_Å": {"Zr–C": [2.5, 2.512, 2.527, 2.535, 2.541]}, "sum_of_those_bonds'_orders": 1.11, "ligand's_intrinsic_charge_e": -0.32}, {"ligand": "Me", "count": 1, "distances_Å": {"Zr–C": 2.241}, "bond_order": 0.84, "relaxed_force_constant_N_per_m": 174, "ligand's_intrinsic_charge_e": -0.39}, {"ligand": "F", "count": 1, "distances_Å": {"Zr–F": 1.93}, "bond_order": 0.78, "relaxed_force_constant_N_per_m": 337, "ligand's_intrinsic_charge_e": -0.52}, {"ligand": "OMe", "count": 1, "distances_Å": {"Zr–O": 1.912}, "bond_order": 1.05, "relaxed_force_constant_N_per_m": 377, "ligand's_intrinsic_charge_e": -0.33}], "angles_degrees": {"C–Zr–F": [105], "C–Zr–MeCp": [108], "C–Zr–O": [103], "F–Zr–MeCp": [113], "F–Zr–O": [109], "MeCp–Zr–O": [117]}, "centre's_charge_e": {"intrinsic": 1.56, "Bader": 2.41}, "dipole_moment_D": 2.63, "highest_filled_level_eV": -7.02, "orbital_gap_eV": 6.49, "zero_point_energy_kJ_per_mol": 498.8, "entropy_at_298_K_J_per_mol_K": 507, "strongest_harmonic_infrared_bands_[cm⁻¹,km/mol]": [[482, 79], [619, 135], [817, 104], [1214, 448], [3008, 111]], "atoms_Å": "Zr 0.000 0.000 0.000; C -1.036 1.522 1.743; C -0.402 2.374 0.814; C 0.758 3.272 1.079; C -1.081 2.215 -0.418; C -2.139 1.295 -0.238; C -2.106 0.860 1.099; H -0.735 1.385 2.772; H 1.256 3.559 0.152; H 0.426 4.188 1.575; H 1.497 2.790 1.719; H -0.830 2.722 -1.339; H -2.826 0.962 -1.001; H -2.770 0.142 1.553; C -0.661 -1.870 1.044; H -0.694 -1.779 2.133; H -1.637 -2.235 0.709; H 0.080 -2.641 0.796; F 1.823 0.269 0.571; C -0.299 -0.583 -3.199; O -0.019 -0.518 -1.841; H 0.612 -0.431 -3.786; H -1.028 0.182 -3.488; H -0.712 -1.564 -3.454"}}, {"species": "MeCpH", "name": "1-methylcyclopentadiene", "formula": "C6H8", "smiles": "CC1=CC=CC1", "spin": "singlet"}], "run_times": ["search over shapes, conformers and spins, with the learned potential OrbMol-v2, 4 runs (2 to 36 atoms): 10 to 282 s each on 4 vCPUs (AMD EPYC).", "PBE0-D3(BJ) relaxations and vibrations, in the DFT code, 2 runs (24 to 36 atoms): 503 to 672 s each on 16 vCPUs (AMD EPYC).", "single points in four functionals, with PBE0's charges and bond orders, in the DFT code, 3 runs (24 to 38 atoms): 131 to 350 s each on 16 vCPUs (AMD EPYC).", "PBE0-D3(BJ) relaxations and vibrations, in the DFT code, 2 runs (2 to 14 atoms): 4 to 38 s each on 4 vCPUs (AMD EPYC).", "single points in four functionals, with PBE0's charges and bond orders, in the DFT code, 2 runs (2 to 14 atoms): 9 to 54 s each on 4 vCPUs (AMD EPYC).", "PBE0 single points without and with spin–orbit coupling, in the DFT code, 2 runs (36 to 38 atoms): 46 s each on 16 vCPUs (AMD EPYC).", "CCSD(T) in a triple-zeta basis, and MP2 in a quadruple-zeta one, in the DFT code, 3 runs (24 to 38 atoms): 37 to 196 s each on one H100.", "PBE0 single points without and with spin–orbit coupling, in the DFT code, 2 runs (2 to 14 atoms): 3 to 6 s each on 4 vCPUs (AMD EPYC).", "CCSD(T) in a triple-zeta basis, and MP2 in a quadruple-zeta one, in the DFT code (2 atoms): 3 s on 4 vCPUs (AMD EPYC).", "PBE0 single points without and with spin–orbit coupling, in the DFT code (24 atoms): 26 s on 8 vCPUs (AMD EPYC).", "CCSD(T) in a triple-zeta basis, and MP2 in a quadruple-zeta one, in the DFT code (14 atoms): 27 s on 16 vCPUs (AMD EPYC).", "search for the saddle point, with the learned potential OrbMol-v2 (38 atoms): 2,198 s on 4 vCPUs (AMD EPYC).", "PBE0-D3(BJ) saddle search and vibrations, in the DFT code (38 atoms): 433 s on 16 vCPUs (AMD EPYC)."]}